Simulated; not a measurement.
{"formula": "Fe3IrP8", "space_group": "P2/m", "property": "orbital make-up of the electronic states", "method": {"name": "r²SCAN, with Löwdin's projections of the states", "program": "our DFT code", "known_error": "In our tests on 61 crystals, our DFT code and VASP agreed within 0.05 eV on a centre and 1 point on a share nine times in ten, but another choice of orbitals often changes a share by 10 to 60% of itself, and typically moves a centre by 0.1 eV, or by 0.3 for an early metal's d and 0.7 for a metal's p."}, "notes": ["Our DFT code projects the states on free atoms' orbitals, made orthogonal by Löwdin's method, and our own script averages over energy, so counts and shares are approximate.", "A shell's centre is the mean energy of the middle 80% of its filled states, over all its element's atoms, and its marks are the means around their 10% and 90% points. Its count includes its share of the bonds, so a formally empty shell has one too.", "Energies are from the Fermi level, and states are counted down to −12 eV, or −17 for P 3p. A shell may have gaps between its marks, so its centre is a mean and needn't be a level. Weight in a distant band can pull a mark far out, and the centre too.", "Densities of states are of both spins, and are converged to about 5%, except beside narrow peaks and in dips. Those at the Fermi level are averaged over about 0.1 eV, so beside a steep edge they take in its tail.", "The rest of the states lies in shells that aren't named, such as most elements' outer s, or in no orbital, as between the atoms. Most metals' empty p shells aren't projected on, so their neighbours' counts and shares take in part of that weight.", "These states are calculated without spin–orbit coupling, which would split Ir 5d.", "The remaining notes are on the crystal's structure and ground state.", "r²SCAN puts the magnetic metals Cr, Fe and Co too low in energy beside many of their compounds, so one that has been made can seem unstable, most of all where that element is among its competing phases.", "r²SCAN can give a metal moments that are too large, or that the real one lacks, and can choose the wrong order."], "caution": "The crystal's structure or ground state is in some doubt; see the notes after the results.", "structure": {"cell": {"a": 4.956, "b": 2.823, "c": 11.377, "beta": 89.99}, "sites": [["Fe", "1a", 0, 0, 0], ["Fe", "2n", 0.4972, 0.5, 0.7525], ["Ir", "1c", 0, 0, 0.5], ["P", "2m", 0.174, 0, 0.6955], ["P", "2m", 0.1777, 0, 0.1818], ["P", "2n", 0.3264, 0.5, 0.936], ["P", "2n", 0.3487, 0.5, 0.4279]], "relaxed_in": "r²SCAN", "starting_structure": "a calculated one, made by putting other elements into a structure from the Materials Project or the Crystallography Open Database and relaxing it with the learned potential PET-OMat"}, "values": {"filled_shells": {"Fe 3d": {"electrons_per_atom": 7.0, "centre_eV": -2.22, "lower_mark_eV": -4.9, "upper_mark_eV": -0.9}, "Ir 5d": {"electrons_per_atom": 7.7, "centre_eV": -4.5, "lower_mark_eV": -7.6, "upper_mark_eV": -2.3}, "P 3p": {"electrons_per_atom": 3.4, "centre_eV": -4.59, "lower_mark_eV": -9.4, "upper_mark_eV": -1.7}}, "states_at_the_fermi_level_per_eV_per_atom": 0.14, "mean_states_per_eV_per_atom_in_ranges_from_the_fermi_level": {"−1.5 to 0 eV": 0.51, "−0.3 to 0 eV": 0.14, "0 to 0.3 eV": 0.22, "0 to 1.5 eV": 0.27}, "shares_at_the_fermi_level_percent": {"Fe 3d": 41, "P 3p": 37, "Ir 5d": 16, "the rest": 6}, "states_at_the_fermi_level_per_eV_per_atom_of_its_element": {"Fe 3d": 0.23, "Ir 5d": 0.27, "P 3p": 0.078}}, "ground_state": {"method": "r²SCAN", "program": "our DFT code", "energy_above_hull_meV_per_atom": 62, "magnetic_order": "ferromagnetic", "kind_of_order_is_decided_in_this_method": false}, "notes_on_the_results": {"notes": ["Within 1.5 eV of the Fermi level the density of states, per eV and atom and averaged over about 0.1 eV, is highest (1.14) at the lower end of that range. Within 1.5 eV of the Fermi level it is lowest (0.10) at −0.55 eV.", "The remaining notes are on the crystal's structure and ground state.", "The magnetic order is undecided, since the lowest states are too close to rank with confidence."]}, "run_times": {"this_property": ["Our DFT code, r²SCAN single point with density of states (12 atoms, 273 k-points, 1,794-point k-mesh for the density of states, spin-polarised): 58 s on 16 vCPUs (AMD EPYC)."]}}